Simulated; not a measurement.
{"formula": "KCaLaCl6", "space_group": "P-31c", "property": "band gap", "method": {"name": "HSE06, without phonons or spin–orbit coupling, but for the values that name the coupling", "program": "dft"}, "values": {"band_gap_eV": 6.58, "gap_type": "indirect", "valence_top_at": "Γ", "conduction_bottom_at": "M", "least_direct_gap_eV": 6.66, "least_direct_gap_at": "M", "band_gap_with_spin_orbit_eV": 6.5}, "structure": {"cell": {"a": 7.241, "c": 12.659}, "sites": [["K", "2b", 0, 0, 0], ["Ca", "2c", "1/3", "2/3", 0.25], ["La", "2d", "2/3", "1/3", 0.25], ["Cl", "12i", 0.0069, 0.3673, 0.1305]], "relaxed_in": "r²SCAN+rVV10", "starting_structure": "a calculated one from the Alexandria database"}, "ground_state": {"method": "r²SCAN+rVV10", "program": "dft", "energy_above_hull_meV_per_atom": 73, "band_gap_eV": 5.21, "magnetic_order": "none"}, "notes_on_the_results": {"notes": ["The gap with spin–orbit coupling is HSE06's, less the 0.08 eV that the coupling takes from the gap in r²SCAN on this structure."], "on_the_method": {"known_error": "In our tests on 19 halides to which it gave over 6 eV, HSE06 was 2 eV narrower than the measured gap on average."}}, "run_times": {"this_property": ["HSE06 single point with band energies (18 atoms, 12 k-points, bands at 2 k-points): 17 s on 16 vCPUs (AMD EPYC).", "r²SCAN single point, 2 runs (18 atoms): 8 s (32 k-points) and 11 s (75 k-points) on 4 vCPUs (AMD EPYC).", "r²SCAN single point with band energies (18 atoms, 32 k-points, bands at 25 k-points): 8 s on 16 vCPUs (AMD EPYC).", "r²SCAN single point with band energies (18 atoms, 32 k-points, bands at 10 k-points): 13 s on 4 vCPUs (AMD EPYC).", "r²SCAN+SOC single point with band energies (18 atoms, 32 k-points, with a search for the band edges over many further k-points): 15 s on 16 vCPUs (Intel Xeon).", "Together these used 13 vCPU-minutes.", "Of these, the runs added for a study of the band edges with spin–orbit coupling (methods run: r²SCAN, r²SCAN+SOC) used 8.3 vCPU-minutes.", "A calculation may also rest on runs that weren't added for it."]}}